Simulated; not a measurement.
{"formula": "ZrSnS4", "space_group": "Pmn2_1", "property": "Mössbauer parameters", "of": {"nucleus": "119Sn"}, "method": {"name": "r²SCAN+rVV10", "program": "dft", "known_error": "In our tests its isomer shifts missed 27 measured ones by 0.12 mm/s on average, and its splittings were typically a quarter off, and too large for tin(II)."}, "notes": ["The parameters are for atoms at rest. Velocities are for the γ ray of 23.87 keV. The splitting has the sign of eQVzz, for the excited level's tabulated quadrupole moment Q of −132 mb (Stone, IAEA, INDC(NDS)-0833, 2021).", "The isomer shift is against CaSnO₃ or SnO₂, from the density at the nucleus by a straight line that is fitted to the measured shifts of 27 sites. How well it ranks similar crystals hasn't been tested.", "Spin–orbit coupling is left out, which can move the gradients at and beside Sn. In our tests it moved some heavy elements' by next to nothing, and Bi's in Bi₂Se₃ by over half."], "caution": "The crystal's structure or ground state is in some doubt; see the notes after the results.", "structure": {"cell": {"a": 3.658, "b": 6.422, "c": 11.894}, "sites": [["Zr", "2a", 0, 0.0825, 0], ["Sn", "2a", 0, 0.4186, 0.4997], ["S", "2a", 0, 0.0803, 0.622], ["S", "2a", 0, 0.4213, 0.1222], ["S", "2a", 0, 0.7425, 0.8774], ["S", "2a", 0, 0.7559, 0.3775]], "relaxed_in": "r²SCAN+rVV10", "starting_structure": "a calculated one from the Open Quantum Materials Database"}, "values": {"sites": {"Sn": {"isomer_shift_mm_per_s": 1.09, "quadrupole_splitting_mm_per_s": -0.44, "Vzz_1e21_V_per_m2": 5.28, "asymmetry": 0.16, "Vzz_axis": "at 79° to its shortest bond (to S)"}}}, "ground_state": {"method": "r²SCAN+rVV10", "program": "dft", "energy_above_hull_meV_per_atom": 68, "magnetic_order": "none"}, "notes_on_the_results": {"notes": ["By Löwdin's projections, Sn's valence shell holds 1.16 s and 1.98 p electrons, of which the p orbital along the axis of Vzz holds 0.65 electrons, and the two across it 0.66 each on average. These counts move charge from anions to cations, so they compare only between sites with like neighbours, and to about 0.03 electron. In our tests an imbalance of under 0.2 electron followed the gradient poorly. In a few test crystals an s electron was worth about +3.6 mm/s of shift, and a p electron −0.4.", "The remaining notes are on the crystal's structure and ground state.", "In r²SCAN+rVV10, a gap as narrow as this crystal's is often half the real one, or less."]}, "run_times": {"this_property": ["r²SCAN+rVV10 single point with electric field gradients (12 atoms, 150 k-points): 44 s on 4 vCPUs (Intel Xeon).", "r²SCAN+rVV10 single point (12 atoms, 150 k-points): 63 s on 4 vCPUs (Intel Xeon).", "Together these used 7.1 vCPU-minutes."]}}